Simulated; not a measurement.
{"formula": "Na2Mg(H2P2O7)2·4H2O", "space_group": "P2_1/m", "property": "refractive index and optical absorption", "method": {"name": "r²SCAN+rVV10 by independent particles, moved to HSE06's gap, without excitons, local fields, phonons or spin–orbit coupling", "program": "dft", "known_error": "In our tests on 54 crystals with direct gaps over 1.2 eV, it missed the refractive index measured below the gap by 3% on average, while Abbe numbers were about a quarter too high, and absorption near the edge was often only half the measured."}, "notes": ["Local fields would lower the index and the absorption most for light polarised perpendicular to its layers. In our tests on four layered semiconductors, that index less the one within the layers was 0.2 to 0.6 too high, so a large birefringence may be half the real one, and a small one many times too small or of the wrong sign.", "The onsets share the error of HSE06's gap. In our tests on 19 crystals other than halides to which it gave over 6 eV, HSE06 missed the measured gap, mostly an edge of absorption, by 0.65 eV on average, and was usually too narrow.", "The remaining notes are on the crystal's structure and ground state.", "The gap in r²SCAN+rVV10 is typically 20 to 30% too narrow, by our tests."], "structure": {"cell": {"a": 7.871, "b": 11.446, "c": 8.982, "beta": 113.98}, "sites": [["Na", "2e", 0.0174, 0.25, 0.0547], ["Na", "2e", 0.7692, 0.25, 0.5905], ["Mg", "2e", 0.4802, 0.25, 0.2387], ["H", "4f", 0.0622, 0.1832, 0.3776], ["H", "4f", 0.1227, 0.1817, 0.798], ["H", "4f", 0.1637, 0.5179, 0.8317], ["H", "4f", 0.2461, 0.505, 0.3686], ["H", "4f", 0.3821, 0.1822, 0.4825], ["H", "4f", 0.3727, 0.6836, 0.9656], ["P", "4f", 0.2997, 0.5117, 0.1459], ["P", "4f", 0.2985, 0.4993, 0.6614], ["O", "2e", 0.0527, 0.25, 0.8042], ["O", "2e", 0.4447, 0.25, 0.4601], ["O", "2e", 0.5543, 0.25, 0.0428], ["O", "2e", 1.009, 0.25, 0.3078], ["O", "4f", 0.1494, 0.0283, 0.7301], ["O", "4f", 0.1962, 0.5803, 0.9921], ["O", "4f", 0.2475, 0.5632, 0.2834], ["O", "4f", 0.2536, 0.0734, 0.5101], ["O", "4f", 0.2859, 0.119, 0.139], ["O", "4f", 0.3224, 0.6268, 0.6409], ["O", "4f", 0.4861, 0.0495, 0.8038]], "relaxed_in": "r²SCAN+rVV10", "starting_structure": "a measured one from the Crystallography Open Database"}, "values": {"refractive_index_at_long_wavelengths": 1.5, "electronic_permittivity": 2.24, "refractive_index_at_589_nm": 1.51, "refractive_index_at_589_nm_by_polarisation": {"perpendicular to the bc plane": 1.48, "along c": 1.51, "along b": 1.52}, "birefringence_at_long_wavelengths": 0.04, "birefringence_at_589_nm": 0.041, "abbe_number": 89, "onset_of_direct_absorption_at_1_per_μm_eV": 7.92, "onset_above_band_gap_eV": 0.58, "onset_of_direct_absorption_at_10_per_μm_eV": 9.34, "direct_absorption_at_589_nm_per_μm": 0, "efficiency_of_an_ideal_solar_cell_0.5_μm_thick_by_direct_absorption_percent": 0.0}, "ground_state": {"method": "r²SCAN+rVV10", "program": "dft", "energy_above_hull_meV_per_atom": 13, "magnetic_order": "none"}, "notes_on_the_results": {"notes": ["Every transition is moved up by 1.40 eV, which makes the least direct gap 7.34 eV, as in HSE06. That is also its band gap.", "The transition across r²SCAN+rVV10's least direct gap, at Γ, is forbidden or nearly so: its Kane energy 2|p|²/m is under 0.01 eV. The first transition at that point whose mean Kane energy is 1 eV or more lies 1.60 eV higher.", "Direct absorption that is under 1 per μm, but can still matter in a thick piece, begins at the least direct gap of 7.34 eV.", "Some polarisation reaches 1 per μm at 7.51 eV, and at 8.26 eV all of them do, a spread of 0.75 eV. The first polarisation lies at 3° from a and the last along b, 90° apart.", "Up to 14 eV, the mean ε₂, smoothed by 0.1 eV, has a peak of 2.8 at 11.9 eV."]}, "run_times": {"this_property": ["HSE06 single point with band energies (74 atoms, 8 k-points, bands at 4 k-points): 41 s on 32 vCPUs (AMD EPYC).", "r²SCAN+rVV10 single point with independent-particle optics (74 atoms, 24 k-points, 358 bands, k·p interpolation between the k-points): 90 s on 16 vCPUs (AMD EPYC).", "r²SCAN+rVV10 single point with independent-particle optics (74 atoms, 24 k-points, 1 k-point for the optics, 129 empty bands): 38 s on 16 vCPUs (AMD EPYC).", "Together these used 56 vCPU-minutes."]}}